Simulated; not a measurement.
{"formula": "La8P3Se4S", "space_group": "R-3m", "property": "Bader charges", "method": {"name": "r²SCAN+rVV10, with Bader's analysis of the density", "program": "our DFT code", "known_error": "In our tests on over 100 crystals, our DFT code's and VASP's mean charges of an element differed by 0.01 e in the median, and by about 0.3 e at most, in perchlorates, where our DFT code's match a calculation with all the electrons."}, "notes": ["A Bader charge is not an oxidation state: in a salt it's usually smaller, and in an alloy it also counts how the atoms share the space.", "Our own script averages the atoms' charges, and gives any maximum of the density on a bond between two like atoms of a non-metal or metalloid to those atoms.", "Electrons between the atoms, as in an electride, count as an atom's unless the density has a maximum there."], "values": {"mean_charges_e": {"La": 1.61, "P": -1.88, "Se": -1.44, "S": -1.54}, "mean_basin_volumes_Å3": {"La": 22.9, "P": 31.8, "Se": 33.4, "S": 29.0}}, "structure": {"cell": {"a": 8.504, "c": 21.128}, "sites": [["La", "6c", 0, 0, 0.2446], ["La", "18h", 0.1654, 0.8346, 0.0887], ["P", "9d", 0.5, 0, 0.5], ["Se", "3a", 0, 0, 0], ["Se", "9e", 0.5, 0, 0], ["S", "3b", 0, 0, 0.5]], "relaxed_in": "r²SCAN+rVV10", "starting_structure": "a calculated one from the Alexandria database"}, "ground_state": {"method": "r²SCAN+rVV10", "program": "our DFT code", "energy_above_hull_meV_per_atom": 0, "magnetic_order": "none"}, "run_times": {"this_property": ["Our DFT code, r²SCAN+rVV10 single point with Bader charges (16 atoms, 8×8×8 k-mesh): 34 s on 16 vCPUs (Intel Xeon)."]}}